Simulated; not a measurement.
{"formula": "Rb3ErSc2Se6", "space_group": "C2/m", "property": "band gap", "method": {"name": "HSE06, without phonons or spin–orbit coupling", "program": "our DFT code", "known_error": "In our tests on six semiconductors with 4f electrons in the core, HSE06's gap was narrower than the measured one, mostly an edge of absorption, by 0.35 eV on average and by up to 0.6."}, "notes": ["HSE06's band edges were sought on its k-mesh, at points where the ground state's bands lie at or near their edges, and where its own levels pointed to a narrower gap. So a place that symmetry doesn't fix is usually taken from those bands, and is only rough.", "Real 4f levels can lie within the gap, and absorb light below it.", "Coordinates of k are in the reciprocal axes of the conventional cell.", "The remaining notes are on the crystal's structure and ground state.", "Er is calculated as trivalent, with its 4f electrons held in the core, so their moment and levels are left out. Its PAW file is pslibrary's, regenerated with an added f projector that was set by agreement with VASP."], "structure": {"cell": {"a": 7.013, "b": 12.145, "c": 8.2, "beta": 106.58}, "sites": [["Rb", "2a", 0, 0, 0], ["Rb", "4g", 0, 0.3359, 0], ["Er", "2d", 0, 0.5, 0.5], ["Sc", "4h", 0, 0.1669, 0.5], ["Se", "4i", 0.2206, 0, 0.6897], ["Se", "8j", 0.235, 0.3287, 0.6908]], "relaxed_in": "r²SCAN+rVV10", "starting_structure": "a calculated one from the Alexandria database"}, "values": {"band_gap_eV": 2.42, "gap_type": "indirect", "valence_top_at": "Γ", "conduction_bottom_at": "zone-boundary point k = (0, 1, 0)", "least_direct_gap_eV": 3.07, "least_direct_gap_at": "near k = (0, 0.85, 0)"}, "ground_state": {"method": "r²SCAN+rVV10", "program": "our DFT code", "energy_above_hull_meV_per_atom": 4, "band_gap_eV": 1.86, "magnetic_order_without_4f_moments": "none"}, "run_times": {"this_property": ["Our DFT code, HSE06 single point with band energies (12 atoms, 30 k-points, bands at 6 k-points): 3.8 min on 16 vCPUs (Intel Xeon)."]}}